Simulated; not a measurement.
{"formula": "Fe7Rh", "space_group": "Im-3m", "property": "Bader charges", "method": {"name": "r²SCAN, with Bader's analysis of the density", "program": "our DFT code", "known_error": "In our tests on over 100 crystals, our DFT code's and VASP's mean charges of an element differed by 0.01 e in the median, and by about 0.3 e at most, in perchlorates, where our DFT code's match a calculation with all the electrons."}, "notes": ["Sites are numbered by element in the order of the structure's list, and are given only where an element's atoms differ by 0.05 e or more.", "A Bader charge is not an oxidation state: in a salt it's usually smaller, and in an alloy it also counts how the atoms share the space.", "Our own script averages the atoms' charges, and gives any maximum of the density on a bond between two like atoms of a non-metal or metalloid to those atoms.", "Electrons between the atoms, as in an electride, count as an atom's unless the density has a maximum there.", "The remaining notes are on the crystal's structure and ground state.", "r²SCAN puts the magnetic metals Cr, Fe and Co too low in energy beside many of their compounds, so one that has been made can seem unstable, most of all where that element is among its competing phases.", "r²SCAN can give a metal moments that are too large, or that the real one lacks, and can choose the wrong order."], "caution": "The crystal's structure or ground state is in some doubt; see the notes after the results.", "structure": {"cell": {"a": 5.794}, "sites": [["Fe", "6b", 0, 0.5, 0.5], ["Fe", "8c", 0.25, 0.25, 0.25], ["Rh", "2a", 0, 0, 0]], "relaxed_in": "r²SCAN", "starting_structure": "a calculated one, made by putting other elements into a structure from the Materials Project or the Crystallography Open Database and relaxing it with the learned potential PET-OMat"}, "values": {"mean_charges_e": {"Fe": 0.13, "Rh": -0.91}, "charges_of_unlike_sites_e": {"Fe1": 0.06, "Fe2": 0.18}, "mean_basin_volumes_Å3": {"Fe": 11.6, "Rh": 16.3}}, "ground_state": {"method": "r²SCAN", "program": "our DFT code", "energy_above_hull_meV_per_atom": 7, "magnetic_order": "ferromagnetic"}, "notes_on_the_results": {"notes": ["The remaining notes are on the crystal's structure and ground state.", "The ground state leaves out spin–orbit coupling, which is strong on Rh, and can change or remove the moments, and with them the order and any gap."]}, "run_times": {"this_property": ["Our DFT code, r²SCAN single point with Bader charges (8 atoms, 10×10×10 k-mesh, spin-polarised): 41 s on 4 vCPUs (AMD EPYC)."]}}